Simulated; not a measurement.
{"formula": "SrRuO4", "space_group": "I4_1/a", "property": "Bader charges", "method": {"name": "r²SCAN, with Bader's analysis of the density", "program": "our DFT code", "known_error": "In our tests on over 100 crystals, our DFT code's and VASP's mean charges of an element differed by 0.01 e in the median, and by about 0.3 e at most, in perchlorates, where our DFT code's match a calculation with all the electrons."}, "notes": ["A Bader charge is not an oxidation state: in a salt it's usually smaller, and in an alloy it also counts how the atoms share the space.", "Our own script averages the atoms' charges, and gives any maximum of the density on a bond between two like atoms of a non-metal or metalloid to those atoms.", "The remaining notes are on the crystal's structure and ground state.", "r²SCAN can choose the wrong magnetic order, or give one to a crystal that really has none."], "caution": "The crystal's structure or ground state is in some doubt; see the notes after the results.", "values": {"mean_charges_e": {"Sr": 1.69, "Ru": 2.16, "O": -0.96}, "mean_basin_volumes_Å3": {"Sr": 16.4, "Ru": 11.4, "O": 14.9}}, "structure": {"origin_choice": 2, "cell": {"a": 5.379, "c": 12.096}, "sites": [["Sr", "4a", 0, 0.25, 0.125], ["Ru", "4b", 0, 0.25, 0.625], ["O", "16f", 0.1368, 0.0102, 0.7052]], "relaxed_in": "r²SCAN", "starting_structure": "a calculated one from the Open Quantum Materials Database"}, "ground_state": {"method": "r²SCAN", "program": "our DFT code", "energy_above_hull_meV_per_atom": 0, "magnetic_order": "antiferromagnetic"}, "notes_on_the_results": {"notes": ["The remaining notes are on the crystal's structure and ground state.", "An estimate puts this formula's other structure higher. It rests on a stored DFT result in VASP's r²SCAN, shifted by a fit to the scale of our DFT code's r²SCAN. Only the shift depends on a structure that a learned potential relaxed.", "Without a U, the gap in r²SCAN of a compound with moments on an open d shell can be several times too narrow.", "The ground state leaves out spin–orbit coupling, which is strong on Ru, and can change or remove the moments, and with them the order and any gap."]}, "run_times": {"this_property": ["Our DFT code, r²SCAN single point with Bader charges (24 atoms, 128 k-points, spin-polarised): 1.8 min on 16 vCPUs (Intel Xeon)."]}}